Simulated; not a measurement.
{"formula": "MgNi3B", "space_group": "Pm-3m", "property": "electric field gradients and quadrupole couplings", "method": {"name": "r²SCAN", "program": "our DFT code", "known_error": "In our tests on 74 crystals, none a known magnet or with a U, 83 quadrupole couplings lay typically 10% from the measured ones, but small ones can be far off, and in four salts with nearly degenerate d orbitals Fe's Mössbauer splittings were mostly 1.6 to 3 times too large."}, "notes": ["The gradients are for atoms at rest. Vzz is the tensor's principal value of largest size. A coupling is the size of eQVzz/h, for the isotope's tabulated quadrupole moment Q (Stone, IAEA, INDC(NDS)-0833, 2021).", "The gradient at Ni is less sure than the known error says. In our repeats of gradients over 0.3 × 10²¹ V/m² that passed our other checks, our DFT code's and VASP's sizes differed by over a quarter at 17 of 48 sites of Ni and 12 of 44 of Ir, against 4% of all others.", "The gradients are those of the magnetic state, whose order, uneven filling of the orbitals or slight distortion can give a site a gradient or an asymmetry that the structure's symmetry forbids. Where it makes a site's atoms differ, the largest is given. An NQR line leaves out the hyperfine field of that order, which would split it."], "caution": "The crystal's structure or ground state is in some doubt; see the notes after the results.", "structure": {"cell": {"a": 3.826}, "sites": [["Mg", "1a", 0, 0, 0], ["Ni", "3c", 0, 0.5, 0.5], ["B", "1b", 0.5, 0.5, 0.5]], "relaxed_in": "r²SCAN", "starting_structure": "a calculated one from the Materials Project"}, "values": {"sites": {"Mg": {"Vzz_1e21_V_per_m2": 0.0}, "Ni": {"Vzz_1e21_V_per_m2": 1.79, "asymmetry": 0.0, "Vzz_axis": "along ⟨100⟩ (towards a neighbouring B)", "isotope": "61Ni", "quadrupole_coupling_size_MHz": 7.0, "highest_NQR_line_MHz": 3.5}, "B": {"Vzz_1e21_V_per_m2": 0.0}}}, "ground_state": {"method": "r²SCAN", "program": "our DFT code", "energy_above_hull_meV_per_atom": 74, "magnetic_order": "ferromagnetic", "kind_of_order_is_decided_in_this_method": false}, "notes_on_the_results": {"notes": ["Among the atoms of Ni, Vzz lies along 3 different directions.", "By Löwdin's projections, Ni's d orbitals hold 8.91 electrons, and dxy + dx²−y² − (dxz + dyz)/2 − dz² is +0.34, with z along the axis of Vzz. These counts move charge from anions to cations, so they compare only between sites with like neighbours, and to about 0.03 electron. A positive imbalance makes Vzz more positive, but uneven p orbitals, which aren't counted, often outweigh it.", "The remaining notes are on the crystal's structure and ground state.", "The magnetic order is undecided, since the lowest states are too close to rank with confidence. DFT often gives a metal weak moments that the real one lacks, so this one's may not be real."]}, "run_times": {"this_property": ["Our DFT code, r²SCAN single point with electric field gradients, 2 runs (5 atoms, spin-polarised): 50 s (3,456 k-points) and 57 s (6,750 k-points) on 4 vCPUs (AMD EPYC).", "Our DFT code, r²SCAN single point (5 atoms, 1,458 k-points, spin-polarised): 30 s on 4 vCPUs (AMD EPYC).", "Together these used 9.1 vCPU-minutes."]}}